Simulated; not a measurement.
{"film": "amorphous In–Zn oxide (In:Zn = 1:5)", "defect": "one H in an oxygen vacancy", "method": "Plane-wave PAW DFT in our DFT code, at the one k-point (¼, ¼, ¼) and at the film's own fixed lattice. r²SCAN found the structures, with the middle of a smooth cutoff at 330 eV in the searches and then at 540 eV. HSE06, DD-PBE0 and HISS are single points at those structures, at 510 eV. DD-PBE0 has 1/ε∞ = 0.253 of exact exchange, by the film's calculated ε∞, and HISS is a double range-separated hybrid. An even number of electrons was relaxed without spin, and then tested for a lower magnetic state in r²SCAN, but in the hybrids only at saddles with a narrow gap. \"HSE06, relaxed\" is no single point, but has each structure converged again in HSE06. At each charge DFT relaxed starting structures about the site, and for a full shell that stayed there a learned potential proposed more. The lowest form at the site was taken, which needn't be the lowest in the cell. Where hops were searched, it then settled, step by step, into any lower minimum that it reaches with its electrons kept, either over less than 0.2 eV or, if that minimum is no hop away, by a way no higher than its lowest hop. Values are for the settled form unless they say otherwise. Only forms with the H on metal were searched, and a hydroxyl beside trapped electrons may lie lower. Further electrons count as the defect's if a metal within 4.2 Å of the H has a good share of them, so their trap may be a new bond beside it. Some starts at −1 moved metals or an O by 1 to 3 Å to make room for one, and how fast such a form arises is unknown. The learned potential followed up only the first round of those starts, and only where that gave a new or lower form. A formation energy has the Fermi level at the conduction edge, counts O from ½O₂ and H from ½H₂ at rest, and has Kumagai and Oba's correction for a charge's images. A level (q/q′) is the Fermi level at which those charges tie. Levels are counted from the same method's conduction edge in the perfect cell, with its atoms at rest, so a negative one is in the gap and a positive one in the band. A hop moves an O or H by over 1.5 Å to another site, or changes what an H is bonded to. It keeps any trapped electrons at every minimum and saddle on its way, and in r²SCAN has a barrier back of at least 0.15 eV. Its barrier is r²SCAN's highest saddle over the start, with no zero-point energy or correction for images. Where it has several, those within 0.1 eV of that one were tested too, and some lower ones, as where its prefactor is large. Its rate adds the waiting time over any of them that lengthens the wait by a quarter or more in some method. An untested one may still be the slowest. A rate is along that one way, and counts no time in any minimum but the start. A hop's end may fall further. A single hop may be undone, so these aren't the activation energies of diffusion. Rates are from harmonic transition-state theory with quantum modes and no thermal expansion, times Skodje and Truhlar's tunnelling factor for a parabolic barrier. A prefactor is one saddle's rate divided by exp(−barrier/kT), so it includes the zero-point energy, which the barrier leaves out. Every method's rate has r²SCAN's prefactor, in which any other mode within 15 cm⁻¹ of zero counts as 15. A site that has no such form, as one that traps nothing, has no value. A hop is a site's lowest of its sort in r²SCAN, even where the defect would sooner ionise. A site has no value where none of that sort was converged, and may have none where its search suggests a lower one, so those that have one needn't be typical. Nor has it one in a method in which the hop is shallow, with a filled level at its start or a counted saddle over the conduction edge or within 0.3 eV of it. Two sites of a cell that give the same values, as where they lead to one form, count once. Each quantity is over the sites that have it in all the methods shown, and a method that lacks over a fifth of its sites isn't shown. Sites are grouped by the metals about the vacant site, the hydroxyl's O or the hydride, and for a level about the O that was taken out.", "film's_making": "The film is modelled by 6 cubic, periodic and stoichiometric cells of 150 atoms, with no surface and no hydrogen of their own. A learned potential cooled each from a melt, at 30 K/ps from 1,900 to 700 K, at no pressure. Most compositions were cooled more slowly, but those like this one then tend to crystallise. 2 more of this film's cells were dropped for beginning to crystallise. r²SCAN relaxed the cells to zero pressure, though a cube keeps a shear stress of about 1 GPa, and aged them: it put a vacancy (neutral, and +2) or a proton at each O, or a hydride beside each metal atom, relaxed, undid that and relaxed again, and kept any form that was over 0.04 eV lower with no O–O or metal–metal bond. A wider search can still find lower ones. A sputtered or ALD film isn't made so, and its structure may differ.", "known_errors": {"levels": "At 34 sites r²SCAN's search was repeated with twice the effort and another seed. Of their 60 forms, 49 kept their energy within 0.05 eV. Seven came out lower, by up to 0.4 eV (about 30% of r²SCAN's gap), and four higher, by up to 0.75. Forms in five compositions were relaxed again in cells eight times as large, in r²SCAN at the lower cutoff and with no new search. Some bare vacancies then gave their electrons to the band, and fell by 0.4 to 1.5 eV (30% of r²SCAN's gap or more), so the small cell can hold forms that a film wouldn't. They were all three neutral ones whose filled level lay within 0.3 eV of the conduction edge, three of 13 from there to 0.7, and seven of nine at +1 within 0.6, but none of 13 deeper forms. With electrons kept at the defect, 39 levels moved by 0.05 eV (root mean square; 4% of that gap), and 81 formation energies by 0.06, but 20 others, in which more than five atoms move over 0.5 Å, by 0.18 (15%). At the same structures, 16 r²SCAN levels differed in VASP by 0.04 eV, and 40 formation energies by 0.07 (root mean squares; 3 and 5% of the gap). From each method's conduction edge, 29 levels lay on average 0.57 eV higher in r²SCAN than in the RPA with G₀W₀'s edge, and 0.40 higher in HSE06 (19 and 14% of G₀W₀'s gap). DD-PBE0's and HISS's differed from the RPA's by 2 and 5% of it (root mean squares), though their gaps are 17% wider. Those tests were made before starts that rearrange the film were added at −1. With about twice the starts, that form's energy then stayed within 0.05 eV at 11 of 16 sites, fell at two, by up to 0.7 eV (about half of r²SCAN's gap), and rose at three, by up to 0.5. In cells eight times as large, 20 forms with two electrons trapped beside one H were relaxed again too. Five of the nine whose filled level lay over r²SCAN's conduction edge or within 0.3 eV of it gave them to the band, but none of 11 deeper ones. With their electrons kept, their levels moved by 0.05 eV (root mean square; 3% of r²SCAN's gap). ", "hops": "At 34 sites r²SCAN's search was repeated with twice the effort and another seed. Of their 50 lowest barriers, 37 stayed within 0.05 eV. The rest moved by a median of 24%, and three several-fold, mostly as the defect began in another form. At the full cutoff and with opposite finite differences, 12 hops' r²SCAN prefactors moved by 0.08 of a decade (root mean square; 20%), but the harmonic approximation itself wasn't tested. Converged again in cells eight times as large, in r²SCAN at the lower cutoff, 61 barriers moved by 0.10 eV (root mean square; 12% of their mean), and most where the defect rearranges the film widely. Nine more had saddles whose filled level lay over r²SCAN's conduction edge or within 0.3 eV of it, and at least four of those ionised. Even with their electrons kept at the defect, the nine fell by 25% on average (17% in HSE06 at those structures), and two by over 75%. At the same structures, 31 r²SCAN barriers differed in VASP by 0.05 eV (root mean square; 6%). Against the RPA at the same structures, 36 barriers of defects with H were on average 12% lower in r²SCAN, and 7 to 8% in HSE06 and DD-PBE0, while HISS's scattered by 12%. For 24 of bare vacancies, the root mean square difference was 5% in HSE06 and DD-PBE0, 10% in r²SCAN and 14% in HISS."}, "lab_check": {"levels": "We found no measured thermodynamic level or formation energy of this defect in an amorphous film, so those and their trends with composition are unchecked. In crystalline ZnO, r²SCAN makes H on an O site a shallow donor, as is observed. Five of hydrogen's harmonic wavenumbers in crystalline ZnO and In₂O₃ were 5.3% from measured ones in r²SCAN (root mean square, with the stretches' anharmonicity taken out), which just misses our bar of 5%. This defect's two were 8% low and 5% high. HSE06's gap of amorphous InGaZnO₄ is 21% under measured ones, and DD-PBE0's and HISS's are 8 to 9% over.", "hops": "We found no measured barrier or rate that is known to be this defect's, so these values are unchecked. Models of films' anneals and transistors' drift that were built on like calculations have missed their tests against measurements."}, "density_g/cm³": 5.92, "sites": "18 in 6 cells, each chosen at random, apart from its cell's others", "of_which_are_in_a_lower_form_of_their_cell,_to_which_the_defect_led,_and_needn't_be_typical": 3, "the level (+1/−1) from the conduction edge, in eV": {"sites": 18, "note": "At 1 of the film's sites the form at charge −1 lies over 1 eV above another trap that its search found, and such sites raise the mean. At 15 of those 18 sites it rests on a form that is shallow in r²SCAN, with a filled level over the conduction edge or within 0.3 eV of it, and half or more of such forms ionised in a larger cell."}, "the level (+1/−1) from the conduction edge once each charge has made the most downhill of its lowest few hops, if any, in eV": {"sites": 18, "note": "At 1 of the film's sites the form at charge −1 lies over 1 eV above another trap that its search found, and such sites raise the mean. At 15 of those 18 sites it rests on a form that is shallow in r²SCAN, with a filled level over the conduction edge or within 0.3 eV of it, and half or more of such forms ionised in a larger cell."}, "the trapped electrons' Kohn–Sham level, where it's the highest filled one, at charge −1, from the conduction edge, in eV": {"sites": 17, "note": "It leaves out any site whose level is buried in the valence band in one of these methods, and so may be too shallow. At 15 of those 17 sites it rests on a form that is shallow in r²SCAN, with a filled level over the conduction edge or within 0.3 eV of it, and half or more of such forms ionised in a larger cell."}, "the energy of filling the same site's vacancy from H₂, from charge 0 to +1, for each H and with electrons at the conduction edge, in eV": {"sites": 13}, "the energy of filling the same site's vacancy from H₂, from charge +2 to +1, for each H and with electrons at the conduction edge, in eV": {"sites": 12}, "the barrier of the lowest hop found at charge +1 (from H on metal to a hydroxyl), in eV": {"sites": 15, "note": "In r²SCAN the defect would probably ionise first at 1 of them."}, "log10 of the rate per second of the lowest hop found at charge +1 (from H on metal to a hydroxyl), at 100 °C": {"sites": 15}, "log10 of the rate per second of the lowest hop found at charge +1 (from H on metal to a hydroxyl), at 250 °C": {"sites": 15}, "log10 of the rate per second of the lowest hop found at charge +1 (from H on metal to a hydroxyl), at 400 °C": {"sites": 15}, "the barrier of the lowest hop found at charge +1 (H moves among the metals), in eV": {"sites": 13}, "log10 of the rate per second of the lowest hop found at charge +1 (H moves among the metals), at 100 °C": {"sites": 13}, "log10 of the rate per second of the lowest hop found at charge +1 (H moves among the metals), at 250 °C": {"sites": 13}, "log10 of the rate per second of the lowest hop found at charge +1 (H moves among the metals), at 400 °C": {"sites": 13}}